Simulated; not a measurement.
{"material": "amorphous Ge₁₂Sb₁₁Te₇₂Se₅", "family": "selector and phase-change alloys", "design": {"base": "Te", "second": "Se", "second_percent": 5, "third": "Sb", "third_percent": 11, "fourth": "Ge", "fourth_percent": 12}, "nominal_atomic_percent": {"Ge": 12.0, "Sb": 11.0, "Se": 5.0, "Te": 72.0}, "method": "One cell of this glass, which learned potentials quenched from the melt and DFT then relaxed. One cell's values scatter about the glass's. The melts were cooled under a load, which was chosen to bring six trial glasses near their measured densities. So fast a quench leaves more disorder than a real glass has, and the composition may really crystallise or unmix. VASP then calculated the cells in r²SCAN+rVV10 at one k-point, without spin. A cell counts as relaxed if no force is over 0.15 eV/Å. A learned potential proposes how the ions follow a strain or a field, and directions in which it slides are pinned. That can leave one cell's modulus a fifth too high. The moduli are Voigt's averages, an upper bound. Neighbours are counted within 0.4 Å of the sum of their covalent radii but not across four-membered rings, and their means are over the atoms. The mean bond length averages each kind of bond's median. The formation energy is from the elements' crystals and molecules, whose runs had their own cutoff and k-meshes, with no correction. The electrons' responses are plain r²SCAN's. The spectrum is of independent electrons on a finer mesh, with the empty bands raised by HSE06's shift. Tauc's line is fitted where α is 100,000 to 400,000 per cm. The index is at 1550 nm, from that spectrum alone. The index leaves out the defects' absorption, below the Tauc gap or under 0.25 eV in r²SCAN. A nearly gapless cell's index can be a fifth from the others'.", "check_against_measurements": {"summary": "Against measurements on chalcogenide films and glasses, this method's mean error, and its root-mean-square error in a change, were: density 3% low and 4% (32 cases, and 1 with no value); Young's modulus 14% low and 20% (32 cases); index 7% high and 11% (18 cases); dielectric constant κ 4% high and 24% (8 cases, and 2 with no value); Tauc gap 22% low and 29% (27 cases). Over amorphous materials of all sorts, they were 1% high and 2% for 50 bond lengths, and 1% high and 13% for 53 coordination numbers. Between like materials the Tauc gap did no better than predicting no change. There were too few cases to judge dielectric constant κ. No formation energy or thermal conductivity was compared.", "properties": {"density": {"bar": "met", "least_change_taken_as_resolved": "10%"}, "Young's modulus": {"bar": "missed, with an error in a change of 20%, against a bar of 13% and 44% for predicting no change", "least_change_taken_as_resolved": "22%"}, "refractive index": {"bar": "missed, with an error in a change of 11%, against a bar of 3.5% and 22% for predicting no change", "least_change_taken_as_resolved": "13%"}, "mean bond length": {"bar": "missed, with an error in a change of 2.7% among films, against a bar of 2% and 22% for predicting no change", "least_change_taken_as_resolved": "4%"}, "mean coordination number": {"bar": "missed, with an error in a change of 13% (15% among films), against a bar of 10% and 69% for predicting no change", "least_change_taken_as_resolved": "17%"}}, "failed": {"Tauc gap, between like materials": "an error in a change of 29%, against a bar of 9% and 24% for predicting no change"}}, "atoms_in_the_cell": {"Ge": 12, "Sb": 12, "Se": 5, "Te": 73}, "density_g_per_cm3": 5.634, "youngs_modulus_gpa": 21.09, "mean_coordination": 2.627, "mean_bond_length_angstrom": 2.794, "formation_energy_ev_per_atom": 0.041, "refractive_index": 4.937, "tauc_gap_ev": 0.45, "bulk_modulus_gpa": 15.995, "shear_modulus_gpa": 8.237, "hse06_gap_between_levels_at_gamma_ev": 0.485, "failures": ["It gave no response to a field. Its gap in r²SCAN is under 0.25 eV, which is too narrow for a finite field."], "structure_from_the_learned_potential": {"cubic_cell_side_angstrom": 15.195, "positions_angstrom": {"Ge": [[3.739, 10.454, 6.091], [12.565, 1.15, 14.561], [4.063, 3.545, 6.695], [2.181, 2.996, 4.77], [8.074, 1.201, 5.794], [9.825, 8.694, 0.189], [11.753, 5.482, 10.977], [14.523, 2.514, 6.665], [3.631, 13.426, 8.735], [6.489, 12.409, 4.883], [5.202, 1.331, 10.02], [9.538, 3.713, 12.11]], "Sb": [[12.361, 10.374, 6.318], [10.882, 3.359, 7.45], [10.221, 5.923, 3.706], [4.189, 14.455, 14.928], [2.127, 1.68, 1.383], [2.474, 7.12, 5.05], [5.008, 5.357, 10.2], [10.774, 11.157, 11.69], [11.682, 14.362, 6.419], [12.298, 9.596, 2.64], [4.135, 11.631, 12.18], [1.537, 2.814, 10.637]], "Se": [[11.921, 3.318, 12.058], [2.374, 12.114, 10.27], [9.43, 5.262, 10.297], [0.912, 1.041, 5.754], [6.136, 10.503, 6.242]], "Te": [[5.694, 7.601, 7.869], [5.46, 2.588, 15.18], [0.47, 11.172, 4.03], [4.05, 1.062, 3.816], [14.425, 8.471, 4.486], [7.966, 1.657, 11.676], [12.343, 2.348, 5.213], [6.578, 13.524, 0.934], [0.292, 2.248, 14.391], [0.32, 4.915, 12.324], [13.268, 5.661, 8.849], [6.055, 14.601, 6.369], [1.664, 7.624, 14.606], [4.892, 12.358, 2.827], [13.821, 2.252, 9.137], [10.454, 12.125, 7.705], [2.918, 0.742, 8.666], [10.476, 14.608, 13.978], [8.022, 1.011, 14.357], [9.71, 8.47, 12.716], [4.186, 8.592, 0.198], [3.266, 9.532, 3.679], [14.736, 11.514, 8.017], [11.029, 14.194, 11.257], [12.651, 15.076, 1.719], [14.642, 13.525, 0.64], [10.298, 9.03, 4.569], [2.748, 12.015, 14.644], [0.927, 7.074, 10.661], [2.69, 12.822, 6.354], [0.002, 2.901, 2.8], [13.904, 14.223, 8.333], [13.642, 10.006, 10.115], [8.263, 12.283, 12.289], [2.723, 8.687, 7.698], [5.183, 14.266, 12.264], [0.626, 5.324, 1.368], [13.961, 14.616, 11.926], [14.939, 9.544, 14.637], [13.025, 12.357, 4.27], [5.009, 5.718, 5.325], [10.168, 11.187, 0.816], [1.524, 14.252, 2.302], [6.705, 6.225, 13.062], [8.935, 12.205, 4.082], [2.634, 4.869, 8.543], [9.978, 3.163, 2.647], [6.303, 13.412, 8.903], [7.597, 8.635, 1.559], [3.099, 5.36, 2.703], [11.48, 3.48, 0.325], [4.127, 3.151, 11.907], [8.603, 9.697, 9.326], [9.472, 14.921, 3.937], [6.296, 3.03, 8.136], [7.027, 10.027, 13.268], [9.644, 0.781, 7.996], [6.127, 2.504, 2.653], [11.725, 7.16, 1.141], [14.764, 11.935, 12.359], [8.905, 4.879, 14.345], [8.594, 7.443, 7.614], [12.321, 11.462, 14.098], [12.412, 7.413, 12.605], [0.221, 5.002, 6.229], [4.89, 5.853, 15.191], [6.039, 9.128, 10.316], [8.768, 4.591, 5.878], [7.67, 6.02, 2.306], [13.226, 5.747, 4.548], [11.987, 8.169, 8.576], [1.458, 0.472, 12.628], [3.536, 7.462, 11.57]]}}, "structure_relaxed_by_dft": {"cubic_cell_side_angstrom": 15.254, "positions_angstrom": {"Ge": [[3.674, 10.588, 6.178], [12.527, 1.092, 15.185], [4.013, 3.726, 6.566], [2.064, 3.031, 4.711], [7.763, 1.677, 6.004], [9.788, 8.821, 0.206], [11.739, 5.433, 10.956], [14.489, 2.621, 6.72], [3.52, 13.604, 8.728], [6.578, 12.448, 4.888], [5.197, 1.396, 10.079], [9.517, 3.658, 12.162]], "Sb": [[12.65, 10.152, 6.386], [10.805, 3.696, 7.585], [10.253, 5.97, 3.518], [4.443, 14.666, 15.215], [1.969, 1.456, 1.217], [2.532, 7.213, 5.136], [5.005, 5.41, 10.1], [10.727, 10.884, 11.565], [11.41, 15.01, 6.676], [12.267, 9.964, 2.643], [4.364, 12.042, 12.149], [1.478, 2.744, 10.832]], "Se": [[11.915, 3.309, 12.107], [2.361, 12.519, 10.509], [9.386, 5.206, 10.318], [0.791, 1.104, 5.839], [6.083, 10.615, 6.336]], "Te": [[5.793, 7.644, 7.98], [5.827, 2.456, 0.025], [0.46, 11.298, 3.997], [3.824, 1.109, 3.584], [14.391, 8.596, 4.542], [7.999, 1.553, 11.894], [12.244, 2.595, 5.334], [6.947, 13.706, 0.942], [14.977, 1.891, 14.343], [0.188, 4.803, 12.578], [13.294, 5.527, 8.829], [5.976, 14.723, 6.289], [1.913, 7.603, 14.704], [5.414, 12.026, 2.6], [13.833, 2.45, 9.211], [10.301, 12.49, 7.645], [2.889, 0.904, 8.716], [11.013, 14.857, 13.649], [8.631, 0.914, 14.522], [9.557, 8.452, 12.803], [4.467, 8.523, 0.342], [3.186, 9.672, 3.768], [15.216, 10.906, 8.191], [10.83, 13.713, 10.18], [12.732, 14.832, 2.107], [14.529, 13.385, 0.596], [10.401, 9.192, 4.655], [2.974, 12.214, 14.606], [0.956, 6.882, 10.936], [2.476, 12.906, 6.374], [15.25, 2.852, 2.764], [14.583, 13.725, 8.342], [13.789, 9.659, 10.278], [8.433, 12.365, 12.33], [2.716, 8.783, 7.788], [5.254, 14.721, 12.49], [0.682, 5.208, 1.393], [13.603, 14.1, 10.833], [15.054, 9.326, 14.844], [13.102, 12.479, 4.428], [5.084, 5.917, 5.349], [10.251, 11.344, 0.726], [1.466, 14.068, 2.18], [6.714, 6.12, 13.093], [9.216, 12.326, 4.516], [2.641, 4.978, 8.496], [10.146, 3.249, 2.456], [6.203, 13.572, 8.786], [7.594, 8.758, 1.68], [3.131, 5.401, 2.767], [11.722, 3.622, 0.19], [4.136, 3.192, 11.932], [8.526, 10.038, 9.303], [9.716, 15.106, 4.386], [6.203, 3.045, 8.001], [7.064, 10.18, 13.377], [9.33, 1.166, 8.167], [6.164, 2.479, 2.743], [11.726, 7.34, 1.15], [15.19, 11.057, 12.639], [8.94, 4.923, 14.366], [8.737, 7.657, 7.767], [12.47, 11.365, 14.022], [12.291, 7.404, 12.578], [0.167, 5.074, 6.159], [4.937, 5.778, 0.05], [6.131, 9.123, 10.552], [8.798, 4.827, 5.899], [7.667, 6.092, 2.247], [13.108, 5.902, 4.721], [11.923, 8.12, 8.443], [1.084, 0.341, 12.463], [3.639, 7.371, 11.663]]}}, "run_times": ["melt and quench on a learned NEP in LAMMPS, and an anneal on PET-MAD-S 1.6, 6 runs (97 to 102 atoms): 1,021 to 1,073 s each on 4 vCPUs (AMD EPYC).", "r²SCAN+rVV10 relaxation in VASP, 6 runs (97 to 102 atoms): 1,397 to 2,239 s each on 16 vCPUs (AMD EPYC, Intel Xeon).", "a step, with no result, 4 runs: 72 to 144 s each on 16 vCPUs (AMD EPYC, Intel Xeon).", "r²SCAN+rVV10 elastic constants in VASP, 6 runs (97 to 102 atoms): 937 to 1,621 s each on 16 vCPUs (AMD EPYC, Intel Xeon).", "HSE06 levels in VASP, 4 runs (97 to 102 atoms): 175 to 255 s each on 16 vCPUs (AMD EPYC, Intel Xeon).", "r²SCAN optical spectrum in VASP, 4 runs (97 to 102 atoms): 521 to 841 s each on 16 vCPUs (AMD EPYC)."]}